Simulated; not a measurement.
{"formula": "TlCuScF6", "space_group": "C2", "property": "magnetic ordering temperature, exchange couplings and magnons", "method": {"name": "r²SCAN+U (U = 3 eV on Cu) fit to collinear orders' energies, with a classical Monte Carlo", "program": "The DFT code and UppASD 6.0.2", "known_error": "Our tests had too few crystals with such spins to give its error."}, "notes": ["These values belong to the calculated collinear order, which may well not be the real one, and another order would have others.", "The couplings are from the energies of collinear orders, with the relaxed crystal held. 20 runs were made, in cells of up to 36 atoms. The k-meshes have 18 to 40 points.", "The Curie–Weiss temperature is much rougher than an ordering temperature, and can have the wrong sign where couplings compete.", "With the same couplings, quantum spins S would have mean-field and Curie–Weiss temperatures (S + 1)/S times as large as these classical ones.", "With a U the couplings and magnons may still be too strong. Classical spins order too low, which can hide that in the temperature.", "The values leave out spin–orbit coupling.", "The remaining notes are on the crystal's structure and ground state.", "In our tests on five chlorides and bromides, the gap in r²SCAN with a U was up to 1.5 eV too narrow. We have tested no fluoride, whose gap may be several eV too narrow.", "r²SCAN+U can choose the wrong magnetic order, or give one to a crystal that really has none.", "Where Cu is beyond divalent, the gap and the moments can be false: r²SCAN with a U gave both to LaCuO₃, whose films are paramagnetic metals (Wang et al., arXiv:2504.07369, 2025)."], "caution": "The crystal's structure or ground state is in some doubt; see the notes after the results.", "structure": {"cell": {"a": 5.59, "b": 9.225, "c": 5.98, "beta": 91.75}, "sites": [["Tl", "2a", 0, 0, 0], ["Cu", "2b", 0, 0.3297, 0.5], ["Sc", "2b", 0, 0.6667, 0.5], ["F", "4c", 0.1195, 0.4883, 0.6811], ["F", "4c", 0.1681, 0.7997, 0.709], ["F", "4c", 0.1865, 0.1864, 0.6654]], "relaxed_in": "r²SCAN+U (U = 3 eV on Cu)", "starting_structure": "a calculated one from the Alexandria database"}, "values": {"curie_temperature_K": null}, "ground_state": {"method": "r²SCAN+U", "program": "dft", "energy_above_hull_meV_per_atom": 52, "magnetic_order": "ferromagnetic", "kind_of_order_is_decided_in_this_method": false}, "notes_on_the_results": {"notes": ["Without a U, this fit gave KCuF₃ five times its measured temperature, so with spins on Cu none of the figures below is given as a value.", "They are fitted to E = −Σ J e·e over pairs of unit vectors, so a positive J favours parallel spins. There are 7 couplings, out to 8.3 Å, which take in those of longer bonds. Of the couplings, 1 is too small to tell from none, and taken as none. The fit misses the energies by 0.00 meV per spin, where those energies span 0.08 meV per spin. The spins are Cu 1.0 μB, by the orders' net moments.", "The chief couplings in meV, each with the first atom's number of such neighbours: Cu–Cu +0.01 (4 at 5.39 Å), +0.01 (2 at 5.59 Å), +0.01 (2 at 5.98 Å), 0.00 (4 at 7.99 Å), −0.02 (2 at 8.06 Å), 0.00 (4 at 8.12 Å).", "All of one atom's couplings add up to: Cu +0.05 meV.", "Cooled in UppASD, the model ends in a spiral with a period of about 19 Å, 0.02 meV per spin below this order. That gain is 37.6% of the cooled state's energy. In that state the Cu–Cu pairs at 5.98 Å that are parallel in this order have a mean cosine of −0.14, and the Cu–Cu pairs at 8.06 Å that are parallel in this order have a mean cosine of −0.83.", "In a classical Monte Carlo (UppASD) the cooled state orders at 0.20 K, against 0.33 K in mean field. That state isn't the collinear order that was calculated. The Curie–Weiss temperature is +0.21 K for these classical spins.", "The remaining notes are on the crystal's structure and ground state.", "The magnetic order is undecided, since the lowest states are too close to rank with confidence."]}, "run_times": {"this_property": ["r²SCAN+U single point, 6 runs (18 atoms, spin-polarised): from 32 s (32 k-points) to 1.7 min (36 k-points) on 4 vCPUs (Intel Xeon), summing to 4.6 min.", "r²SCAN+U single point, 14 runs (spin-polarised): from 17 s (18 atoms, 32 k-points) to 65 s (36 atoms, 24 k-points) on 16 vCPUs (Intel Xeon), summing to 8.2 min.", "UppASD, classical Heisenberg Monte Carlo temperature scan with the model's ground state (1 spin and 9 couplings per cell, supercells of some thousands of spins): 28 s on 16 vCPUs (AMD EPYC).", "Together these used 2.6 vCPU-hours."]}}